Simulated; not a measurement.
{"formula": "Nb10C7", "space_group": "C2/m", "property": "relaxed structure and formation energy", "method": {"name": "r²SCAN", "program": "dft", "known_error": "On alloys and other crystals with few anions or none in our tests, it missed measured formation enthalpies by 0.05 eV per atom and volumes by 1.5% on average. Its competing phases and elements may have used any of our builds. Put on one zero, their energies agreed within 0.13 meV per atom in nine of ten, but about one magnetic run in fifty ended in another state."}, "notes": ["A learned potential took the relaxation's first steps, and DFT finished it. No distortion of lower symmetry was looked for, except any that an order of spins or orbitals brings, so the crystal may be unstable against one.", "The hull is built from a list of measured and predicted phases of these elements, in the same method. Most of those were relaxed by a learned potential and then loosely by DFT, which in a few left the potential's cell as it was.", "In our tests the cohesive energies of 22 transition metals missed by 0.4 eV per atom on average, and a compound carries its elements' errors in proportion.", "The states at the Fermi level are averaged over about 0.1 eV.", "A label such as Nb1 counts that element's sites, in the structure's order.", "The formation energy is relative to bcc Nb and graphite.", "Our list of phases has no other structure of this formula, so none was compared.", "The relaxed crystal is itself among the listed phases, one from the Materials Project."], "values": {"formation_energy_eV_per_atom": -0.615, "energy_above_hull_meV_per_atom": 48, "cohesive_energy_eV_per_atom": 7.53, "band_gap_eV": 0.0, "states_at_fermi_level_per_eV_per_atom": 0.34, "unenhanced_sommerfeld_coefficient_mJ_per_K2_per_mol_of_atoms": 0.8, "density_g_per_cm3": 7.6, "volume_Å3_per_atom": 13.01, "magnetic_order": "none", "dimensions_of_bonding": 3, "is_polar": false, "nearest_neighbours_Å": {"Nb–C": 2.11}, "neighbours": {"Nb1": "5 C (1 at 2.11 and 4 at 2.24 Å) and 12 Nb at 3.04 to 3.32 Å", "Nb2": "4 C at 2.12 to 2.25 Å and 12 Nb at 3.03 to 3.43 Å", "Nb3": "4 C at 2.20 to 2.28 Å and 12 Nb at 3.03 to 3.32 Å", "C1, C2 and C4": "6 Nb at 2.11 to 2.25 Å", "C3": "6 Nb (2 at 2.14, 2 at 2.24 and 2 at 2.28 Å)"}, "lowest_mixture_of_other_formulas": [{"formula": "Nb6C5", "space_group": "P3_112", "share_of_atoms": 0.647, "formation_energy_eV_per_atom": -0.702, "structure_is_by_analogy": true}, {"formula": "Nb2C", "space_group": "Pnma", "share_of_atoms": 0.353, "formation_energy_eV_per_atom": -0.591, "structure_is_from": "the Materials Project"}], "energy_above_that_mixture_meV_per_atom": 48}, "structure": {"cell": {"a": 5.471, "b": 15.65, "c": 5.486, "beta": 109.6}, "sites": [["Nb", "4i", 0.2354, 0, 0.7645], ["Nb", "8j", 0.2436, 0.3043, 0.2692], ["Nb", "8j", 0.249, 0.1024, 0.24], ["C", "2a", 0, 0, 0], ["C", "4g", 0, 0.3992, 0], ["C", "4h", 0, 0.1011, 0.5], ["C", "4h", 0, 0.3006, 0.5]], "relaxed_in": "r²SCAN", "before_relaxation": {"source": "a calculated one from the Materials Project", "space_group": "C2/m", "cell": {"a": 5.5, "b": 15.721, "c": 5.515, "beta": 109.59}, "sites": [["Nb", "4i", 0.2354, 0, 0.7643], ["Nb", "8j", 0.2435, 0.3042, 0.2689], ["Nb", "8j", 0.249, 0.1024, 0.2401], ["C", "2a", 0, 0, 0], ["C", "4g", 0, 0.3991, 0], ["C", "4h", 0, 0.1012, 0.5], ["C", "4h", 0, 0.3007, 0.5]]}}, "notes_on_the_results": {"notes": ["Through its 5 C, Nb1 shares edges with 8 Nb, and corners with 9 Nb (Nb–C–Nb 94 to 180°). Through its 4 C, Nb2 shares edges with 5 Nb, and corners with 10 Nb (Nb–C–Nb 90 to 177°). Through its 4 C, Nb3 shares edges with 4 Nb, and corners with 12 Nb (Nb–C–Nb 88 to 180°).", "No lower state came from starting with parallel or opposed spins."]}, "run_times": {"relaxation_and_ground_state": ["r²SCAN single point, 12 runs: from 9 s (17 atoms, 192 k-points, light settings) to 92 s (34 atoms, 96 k-points, spin-polarised, light settings) on 4 vCPUs, summing to 8.0 min.", "r²SCAN relaxation (17 atoms, 240 k-points, 7 steps): 42 s on 4 vCPUs (Intel Xeon 6975P-C).", "r²SCAN single point with band energies (17 atoms, 240 k-points, bands at 330 k-points): 4 s on one H100 GPU.", "Together these used 35 vCPU-minutes and 4 s of an H100."]}}